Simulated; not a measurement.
{"formula": "SrCaZn", "space_group": "P4/mmm", "property": "Bader charges", "method": {"name": "r²SCAN, with Bader's analysis of the density", "program": "our DFT code", "known_error": "In our tests on over 100 crystals, our DFT code's and VASP's mean charges of an element differed by 0.01 e in the median, and by about 0.3 e at most, in perchlorates, where our DFT code's match a calculation with all the electrons."}, "notes": ["Sites are numbered by element in the order of the structure's list, and are given only where an element's atoms differ by 0.05 e or more.", "A Bader charge is not an oxidation state: in a salt it's usually smaller, and in an alloy it also counts how the atoms share the space.", "Our own script averages the atoms' charges, and gives any maximum of the density on a bond between two like atoms of a non-metal or metalloid to those atoms.", "Electrons between the atoms, as in an electride, count as an atom's unless the density has a maximum there."], "structure": {"cell": {"a": 3.835, "c": 13.748}, "sites": [["Sr", "2g", 0, 0, 0.3617], ["Ca", "2h", 0.5, 0.5, 0.1262], ["Zn", "1a", 0, 0, 0], ["Zn", "1d", 0.5, 0.5, 0.5]], "relaxed_in": "r²SCAN", "starting_structure": "a calculated one from the Open Quantum Materials Database"}, "values": {"mean_charges_e": {"Sr": 1.06, "Ca": 0.95, "Zn": -2.02}, "charges_of_unlike_sites_e": {"Zn1": -2.07, "Zn2": -1.97}, "mean_basin_volumes_Å3": {"Sr": 26.8, "Ca": 25.1, "Zn": 49.2}}, "ground_state": {"method": "r²SCAN", "program": "our DFT code", "energy_above_hull_meV_per_atom": 31, "magnetic_order": "none"}, "run_times": {"this_property": ["Our DFT code, r²SCAN single point with Bader charges (6 atoms, 486 k-points): 20 s on 4 vCPUs (AMD EPYC)."]}}